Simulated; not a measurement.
{"formula": "CoRuSi", "space_group": "P4/nmm", "property": "Bader charges", "method": {"name": "r²SCAN, with Bader's analysis of the density", "program": "our DFT code", "known_error": "In our tests on over 100 crystals, our DFT code's and VASP's mean charges of an element differed by 0.01 e in the median, and by about 0.3 e at most, in perchlorates, where our DFT code's match a calculation with all the electrons."}, "notes": ["A Bader charge is not an oxidation state: in a salt it's usually smaller, and in an alloy it also counts how the atoms share the space.", "Our own script averages the atoms' charges, and gives any maximum of the density on a bond between two like atoms of a non-metal or metalloid to those atoms.", "Electrons between the atoms, as in an electride, count as an atom's unless the density has a maximum there.", "The remaining notes are on the crystal's structure and ground state.", "r²SCAN puts the magnetic metals Cr, Fe and Co too low in energy beside many of their compounds, so one that has been made can seem unstable, most of all where that element is among its competing phases.", "r²SCAN can give a metal moments that are too large, or that the real one lacks, and can choose the wrong order."], "caution": "The crystal's structure or ground state is in some doubt; see the notes after the results.", "structure": {"origin_choice": 2, "cell": {"a": 3.52, "c": 5.905}, "sites": [["Co", "2a", 0.75, 0.25, 0], ["Ru", "2c", 0.25, 0.25, 0.3416], ["Si", "2c", 0.25, 0.25, 0.7419]], "relaxed_in": "r²SCAN", "starting_structure": "a calculated one from the Alexandria database"}, "values": {"mean_charges_e": {"Co": -0.12, "Ru": -0.35, "Si": 0.48}, "mean_basin_volumes_Å3": {"Co": 10.2, "Ru": 15.9, "Si": 10.4}}, "ground_state": {"method": "r²SCAN", "program": "our DFT code", "energy_above_hull_meV_per_atom": 115, "magnetic_order": "antiferromagnetic"}, "notes_on_the_results": {"notes": ["The remaining notes are on the crystal's structure and ground state.", "The ground state leaves out spin–orbit coupling, which is strong on Ru, and can change or remove the moments, and with them the order and any gap."]}, "run_times": {"this_property": ["Our DFT code, r²SCAN single point with Bader charges (12 atoms, 588 k-points, spin-polarised): 27 s on 16 vCPUs (AMD EPYC)."]}}